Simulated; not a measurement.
{"formula": "SrLa2F8", "space_group": "Cm", "property": "Seebeck coefficient against doping and temperature", "of": {"carriers": "holes"}, "method": {"name": "Boltzmann equation at a constant relaxation time, on r²SCAN's bands with spin–orbit coupling", "program": "The DFT code and BoltzTraP2 26.3.1", "known_error": "In our only tests with gaps over 1 eV in r²SCAN, on three oxides and TiCoSb, whose gaps reach 2.2 eV, it fell short of all 14 measured coefficients, typically by a third."}, "notes": ["BoltzTraP2 interpolated the bands from 130 k-points that symmetry leaves distinct, and misses further points near the edges by about 1 meV.", "Each mass is that of one parabolic band with as many holes and the same conductivity or Seebeck coefficient.", "While one sign of carrier conducts, the coefficient depends on how the relaxation time changes with energy, and not on its length. The second set of values has scattering in proportion to the density of states, which in doped crystals missed measurements by more, nearly always falling short, and sometimes had the wrong sign.", "Doping only moves the Fermi level in the static crystal's bands, which is crude at 10²¹ per cm³. Phonon drag and polarons are left out, and whether the crystal can be so doped or so heated isn't calculated.", "The remaining notes are on the crystal's structure and ground state.", "The gap of a halide in r²SCAN is typically 25 to 35% too narrow, by our tests."], "caution": "Some of these results are doubtful; see the notes after them.", "structure": {"cell": {"a": 7.289, "b": 10.835, "c": 4.458, "beta": 105.52}, "sites": [["Sr", "2a", 0, 0, 0], ["La", "4b", 0.0111, 0.3204, 0.3853], ["F", "2a", 0.3737, 0, 0.0828], ["F", "2a", 0.6507, 0, 0.6872], ["F", "4b", -0.0016, 0.2322, 0.8763], ["F", "4b", 0.1976, 0.1337, 0.4412], ["F", "4b", 0.3141, 0.3656, 0.2851]], "relaxed_in": "r²SCAN", "starting_structure": "a calculated one from the Alexandria database"}, "values": {"net_doping_per_cm3": [1e+18, 1e+19, 1e+20, 1e+21], "seebeck_coefficient_microvolt_per_K": {"300 K": [698, 499, 302, 122], "600 K": [790, 592, 394, 201], "900 K": [844, 646, 448, 252]}, "seebeck_coefficient_with_scattering_by_density_of_states_microvolt_per_K": {"300 K": [652, 454, 256, 61], "600 K": [735, 537, 339, 141], "900 K": [789, 591, 393, 194]}, "seebeck_coefficient_by_axis_microvolt_per_K": {"best conducting": {"300 K": [694, 496, 299, 114], "600 K": [779, 580, 382, 188], "900 K": [828, 630, 431, 234]}, "second": {"300 K": [706, 508, 312, 142], "600 K": [818, 619, 422, 231], "900 K": [876, 678, 480, 284]}, "third": {"300 K": [865, 667, 473, 288], "600 K": [924, 726, 527, 326], "900 K": [947, 749, 551, 351]}}, "conductivity_over_relaxation_time_1e18_per_ohm_m_s": {"300 K": [0.0093, 0.093, 0.91, 7.1], "600 K": [0.0043, 0.043, 0.42, 3.7], "900 K": [0.0025, 0.025, 0.24, 2.2]}, "conductivity_over_relaxation_time_by_axis_1e18_per_ohm_m_s": {"best conducting": {"300 K": [0.024, 0.23, 2.3, 18], "600 K": [0.01, 0.1, 1.0, 8.5], "900 K": [0.0054, 0.054, 0.54, 4.9]}, "second": {"300 K": [0.0043, 0.043, 0.42, 3.3], "600 K": [0.0023, 0.023, 0.23, 2.1], "900 K": [0.0015, 0.015, 0.15, 1.4]}, "third": {"300 K": [0.00025, 0.0025, 0.026, 0.35], "600 K": [0.00042, 0.0042, 0.042, 0.44], "900 K": [0.00041, 0.0041, 0.041, 0.41]}}, "fermi_level_below_the_valence_band_top_eV": {"300 K": [-0.16, -0.1, -0.04, 0.04], "600 K": [-0.39, -0.27, -0.15, -0.02], "900 K": [-0.64, -0.46, -0.28, -0.1]}, "conductivity_mass_in_electron_masses": {"300 K": [3.0, 3.0, 3.1, 4.0], "600 K": [6.5, 6.5, 6.6, 7.7], "900 K": [11, 11, 12, 13]}, "seebeck_mass_in_electron_masses": {"300 K": [4.9, 4.9, 4.8, 4.6], "600 K": [5.0, 5.0, 5.0, 4.9], "900 K": [5.0, 5.1, 5.0, 5.0]}, "highest_power_factor_over_relaxation_time_1e10_W_per_m_K2_s": {"300 K": 12, "600 K": 15, "900 K": 14}, "doping_at_that_power_factor_per_cm3": {"300 K": 5e+20, "600 K": 1e+21, "900 K": 1e+21}, "seebeck_coefficient_at_that_power_factor_microvolt_per_K": {"300 K": 177, "600 K": 201, "900 K": 252}, "gap_of_these_bands_eV": 7.29}, "ground_state": {"method": "r²SCAN", "program": "dft", "energy_above_hull_meV_per_atom": 72, "magnetic_order": "none"}, "notes_on_the_results": {"notes": ["The bands have a gap of 7.29 eV, against a gap of 7.37 eV without spin–orbit coupling. r²SCAN puts empty f bands too low and filled ones too high, so these results would be unreliable if the narrow f bands of La lay near a band edge, which this calculation doesn't tell.", "Within 0.3 eV of their top, the valence bands have maxima at Γ (one valley), at a point near k = (0.3, 0, 0.42) (2 valleys, in one spin–orbit branch, 0.08 eV lower), at the zone-boundary point k = (0, 0, 0.5) (one valley, in one spin–orbit branch, 0.09 eV lower), at a point near k = (0, 0.3, 0.5) (2 valleys, in one spin–orbit branch, 0.12 eV lower) and further off at other points. Here k is in the reciprocal axes of the conventional cell. Valleys with a barrier of under 15 meV between them count as one. Where the coupling parts the spins, a valley that is named for a point may lie beside it.", "The values without an axis are for grains of all orientations side by side. In so low a symmetry the axes are the conductivity's principal ones, which are found anew at each doping and temperature. It can conduct under 5% as well along the third as it does at best, so the coefficient there is of little use.", "The highest power factor is sought among the dopings of 10¹⁷ to 10²¹ per cm³ that give the coefficient the carriers' own sign, and leave the Fermi level within 0.5 eV of the gap. At 600 and 900 K it is still rising at one of those limits."]}, "run_times": {"this_property": ["r²SCAN+SOC single point with band energies, 2 runs (11 atoms, 75 k-points): 29 s (bands at 72 k-points) and 47 s (bands at 98 k-points) on 16 vCPUs (Intel Xeon).", "BoltzTraP2, band interpolation and Boltzmann transport (11 atoms, 50 bands, 130 irreducible k-points): 17 s on 4 vCPUs (AMD EPYC).", "BoltzTraP2, band interpolation and search for valleys (11 atoms, 50 bands, 130 irreducible k-points): 3 s on 4 vCPUs (AMD EPYC).", "Together these used 22 vCPU-minutes."]}}